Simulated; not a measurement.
{"formula": "HfPt4Zn2Ga", "space_group": "P4/mmm", "property": "relaxed structure and formation energy", "method": {"name": "r²SCAN", "program": "our DFT code", "known_error": "On alloys and other crystals with few anions or none in our tests, it missed measured formation enthalpies by 0.05 eV per atom and volumes by 1.5% on average. Its competing phases and elements may have used any of our builds. Put on one zero, their energies agreed within 0.13 meV per atom in nine of ten, but about one magnetic run in fifty ended in another state."}, "notes": ["DFT took every step of the relaxation. No distortion of lower symmetry was looked for, except any that an order of spins or orbitals brings, so the crystal may be unstable against one.", "The values with spin–orbit coupling rest on a further run, with no atom moved. All the others leave it out. In our tests on six compounds, our DFT code and VASP differed by 0.01 eV per atom on average in the coupling's effect on the formation energy.", "The hull is built from a list of measured and predicted phases of these elements, in the same method. Most of those were relaxed by a learned potential and then loosely by DFT, which in a few left the potential's cell as it was.", "In our tests the cohesive energies of 22 transition metals missed by 0.4 eV per atom on average, and a compound carries its elements' errors in proportion.", "The states at the Fermi level are averaged over about 0.1 eV.", "A label such as Zn1 counts that element's sites, in the structure's order.", "The formation energy is relative to hcp Hf, fcc Pt, hcp Zn and α-Ga.", "Our list of phases has no other structure of this formula, so none was compared."], "caution": "Some of these results are doubtful; see the notes after them.", "structure": {"cell": {"a": 4.637, "c": 5.729}, "sites": [["Hf", "1a", 0, 0, 0], ["Pt", "4i", 0, 0.5, 0.2595], ["Zn", "1b", 0, 0, 0.5], ["Zn", "1c", 0.5, 0.5, 0], ["Ga", "1d", 0.5, 0.5, 0.5]], "relaxed_in": "r²SCAN", "before_relaxation": {"source": "a calculated one from the Open Quantum Materials Database", "space_group": "P4/mmm", "cell": {"a": 4.455, "c": 6.361}, "sites": [["Hf", "1a", 0, 0, 0], ["Pt", "4i", 0, 0.5, 0.2611], ["Zn", "1b", 0, 0, 0.5], ["Zn", "1c", 0.5, 0.5, 0], ["Ga", "1d", 0.5, 0.5, 0.5]]}}, "values": {"formation_energy_eV_per_atom": -0.764, "energy_above_hull_meV_per_atom": 90, "cohesive_energy_eV_per_atom": 5.12, "band_gap_eV": 0.0, "states_at_fermi_level_per_eV_per_atom": 0.25, "unenhanced_sommerfeld_coefficient_mJ_per_K2_per_mol_of_atoms": 0.58, "density_g_per_cm3": 15.63, "volume_Å3_per_atom": 15.39, "magnetic_order": "none", "formation_energy_with_spin_orbit_eV_per_atom": -0.735, "band_gap_with_spin_orbit_eV": 0.0, "states_at_fermi_level_with_spin_orbit_per_eV_per_atom": 0.25, "dimensions_of_bonding": 3, "is_polar": false, "nearest_neighbours_Å": {"Pt–Ga": 2.7, "Pt–Zn": 2.7, "Hf–Pt": 2.75}, "neighbours": {"Hf": "8 Pt at 2.75 Å and 2 Zn at 2.86 Å", "Pt": "4 Zn (2 at 2.70 and 2 at 2.75 Å), 2 Ga at 2.70 Å, 2 Hf at 2.75 Å and 2 Pt at 2.76 and 2.97 Å", "Zn1": "8 Pt at 2.70 Å and 2 Hf at 2.86 Å", "Zn2": "8 Pt at 2.75 Å and 2 Ga at 2.86 Å", "Ga": "8 Pt at 2.70 Å and 2 Zn at 2.86 Å"}, "lowest_mixture_of_other_formulas": [{"formula": "PtZn", "space_group": "P4/mmm", "share_of_atoms": 0.5, "formation_energy_eV_per_atom": -0.632, "structure_is_from": "the Materials Project"}, {"formula": "Pt2HfGa", "space_group": "P6_3/mmc", "share_of_atoms": 0.5, "formation_energy_eV_per_atom": -1.076, "structure_is_from": "Alexandria"}], "energy_above_that_mixture_meV_per_atom": 90, "lower_form_from_a_second_start": {"space_group": "P4/mmm", "cell": {"a": 4.031, "c": 7.484}, "sites": [["Hf", "1a", 0, 0, 0], ["Pt", "4i", 0, 0.5, 0.2574], ["Zn", "1b", 0, 0, 0.5], ["Zn", "1c", 0.5, 0.5, 0], ["Ga", "1d", 0.5, 0.5, 0.5]]}}, "notes_on_the_results": {"notes": ["Started from a learned potential's guess instead, DFT relaxes the crystal into another form, with space group P4/mmm and 15.20 Å³ per atom, which is 8 meV per atom lower, and which the energy above the hull doesn't count.", "Neighbours in that form: Hf has 8 Pt at 2.79 Å and 4 Zn at 2.85 Å [cuboctahedron]. Pt has 4 Zn (2 at 2.71 and 2 at 2.79 Å), 2 Ga at 2.71 Å, 2 Hf at 2.79 Å and 4 Pt at 2.85 Å [cuboctahedron]. Zn1 has 8 Pt at 2.71 Å and 4 Ga at 2.85 Å [cuboctahedron]. Zn2 has 8 Pt at 2.79 Å and 4 Hf at 2.85 Å [cuboctahedron]. Ga has 8 Pt at 2.71 Å and 4 Zn at 2.85 Å [cuboctahedron].", "The other values and the later notes are of the crystal, and not of that form.", "No lower state came from starting with parallel spins."]}, "run_times": {"relaxation_and_ground_state": ["The learned potential PET-MAD, first guess at the structure, which DFT may not use (8 atoms): 17 s on 4 vCPUs (Intel Xeon).", "Our DFT code, r²SCAN single point, 15 runs: from 7 s (8 atoms, 294 k-points, spin-polarised, light settings) to 26 s (16 atoms, 144 k-points, spin-polarised, light settings) on 4 vCPUs (AMD EPYC), summing to 3.6 min.", "Our DFT code, r²SCAN single point (16 atoms, 144 k-points, spin-polarised, light settings): 13 s on 16 vCPUs (AMD EPYC).", "Our DFT code, r²SCAN relaxation, 4 runs (8 atoms): from 10 s (108 k-points, 4 steps) to 20 s (294 k-points, 6 steps) on 4 vCPUs (AMD EPYC), summing to 61 s.", "Our DFT code, r²SCAN relaxation, 2 runs (8 atoms, 720 k-points, 4 steps): 11 to 22 s each on 16 vCPUs (AMD EPYC).", "Our DFT code, r²SCAN single point with band energies (8 atoms, 360 k-points, bands at 174 k-points): 10 s on 4 vCPUs (AMD EPYC).", "Our DFT code, r²SCAN single point with density of states (8 atoms, 245 k-points, 1,960-point k-mesh for the density of states): 13 s on 4 vCPUs (AMD EPYC).", "Our DFT code, r²SCAN+SOC single point with density of states (8 atoms, 245 k-points, 1,960-point k-mesh for the density of states): 29 s on 16 vCPUs (AMD EPYC).", "Together these used 41 vCPU-minutes."]}}